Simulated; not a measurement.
{"formula": "Zn4P6N12S", "space_group": "I-43m", "property": "band gap under pressure", "method": {"name": "r²SCAN, from cells of slightly less and more volume with the shape and atoms relaxed, at 0 K", "program": "dft", "known_error": "In our tests of r²SCAN on nine mostly stiff crystals without moments, the gap's dE/d ln V was on average 1.0 eV from the measured one and its dE/dP 7 meV per GPa, though a soft crystal's error per GPa can be many times that."}, "notes": ["The remaining notes are on the crystal's structure and ground state.", "The gap in r²SCAN is typically 20 to 30% too narrow, by our tests."], "structure": {"cell": {"a": 8.177}, "sites": [["Zn", "8c", 0.1658, 0.1658, 0.1658], ["P", "12d", 0.25, 0.5, 0], ["N", "24g", 0.1402, 0.1402, 0.41], ["S", "2a", 0, 0, 0]], "relaxed_in": "r²SCAN", "starting_structure": "a calculated one from the Materials Project"}, "values": {"gap_slope_with_pressure_meV_per_GPa": 47.8, "gap_slope_with_log_volume_eV": -7.9, "least_direct_gap_slope_with_log_volume_eV": -8.27, "hydrostatic_bulk_modulus_GPa": 165}, "ground_state": {"method": "r²SCAN", "program": "dft", "energy_above_hull_meV_per_atom": 0, "band_gap_eV": 4.79, "magnetic_order": "none"}, "notes_on_the_results": {"notes": ["With 2% less and more volume (steps of 0.02 in ln V), and the shape and atoms relaxed, the pressure changes by +3.45 and −3.17 GPa, which is a bulk modulus of 165 GPa.", "The r²SCAN gap changes by +158 meV when squeezed and by −158 meV when stretched, so dE/d ln V is −7.90 eV and dE/dP is 47.8 meV per GPa.", "The least direct gap changes by +166 meV when squeezed and by −165 meV when stretched, so its dE/d ln V is −8.27 eV and its dE/dP is 50.0 meV per GPa."]}, "run_times": {"this_property": ["r²SCAN relaxation in a fixed cell, 3 runs (23 atoms, 6×6×6 k-mesh): from 10 s (1 step) to 28 s (4 steps) on 16 vCPUs (AMD EPYC), summing to 60 s.", "r²SCAN single point with band energies, 3 runs (23 atoms, 32 k-points, bands at 8 k-points): 13 to 14 s each on 4 vCPUs (AMD EPYC), summing to 40 s.", "Together these used 19 vCPU-minutes."]}}